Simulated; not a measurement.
{"formula": "Rb2HgPdF6", "space_group": "Fm-3m", "property": "effective masses", "method": {"name": "r²SCAN without spin–orbit coupling or phonons, as the bare bands' conductivity masses, averaged over each edge's carriers at 300 K", "program": "The DFT code and BoltzTraP2 26.3.1", "known_error": "We have no test on magnets, whose masses depend strongly on the functional."}, "notes": ["The distance to the next band is the least at one k-point, among the states within 0.1 eV of the edge.", "The masses are averaged over magnetic domains.", "Spin–orbit coupling on its heavy atoms can change the masses markedly.", "The moments are held in their order, which a real crystal may have lost at 300 K. Another order, even of nearly the same energy, can halve or double a heavy mass.", "The remaining notes are on the crystal's structure and ground state.", "r²SCAN can choose the wrong magnetic order, or give one to a crystal that really has none."], "caution": "Some of these results are doubtful; see the notes after them.", "structure": {"cell": {"a": 8.848}, "sites": [["Rb", "8c", 0.25, 0.25, 0.25], ["Hg", "4a", 0, 0, 0], ["Pd", "4b", 0.5, 0.5, 0.5], ["F", "24e", 0.257, 0, 0]], "relaxed_in": "r²SCAN", "starting_structure": "a calculated one from the Materials Project"}, "values": {"electron_mass_mₑ": 0.8, "electron_density_of_states_mass_mₑ": 0.76, "effective_density_of_conduction_states_at_300_K_per_cm3": 1.7e+19, "distance_to_the_next_conduction_band_of_its_spin_eV": 0.79, "hole_mass_mₑ": 1.0, "hole_density_of_states_mass_mₑ": 2.2, "effective_density_of_valence_states_at_300_K_per_cm3": 8e+19, "distance_to_the_next_valence_band_of_its_spin_eV": 0.76}, "ground_state": {"method": "r²SCAN", "program": "dft", "energy_above_hull_meV_per_atom": 18, "magnetic_order": "antiferromagnetic"}, "notes_on_the_results": {"notes": ["The gap of these bands, 0.87 eV, is well under HSE06's, 2.40, so their edges may be other states than the real ones, or have other shapes.", "The magnetic cell is twice as large as the crystal's primitive cell. That folds the bands, so the next band can be the same one, brought from another wavevector.", "The remaining notes are on the crystal's structure and ground state.", "In its magnetic order, a distortion strains the crystal by up to 0.4%, which is averaged out in the structure that is given.", "Without a U, the gap in r²SCAN of a compound with moments on an open d shell can be several times too narrow."]}, "run_times": {"this_property": ["r²SCAN single point with band energies, 6 runs (20 atoms, 108 k-points, spin-polarised): from 9 s (bands at 24 k-points) to 87 s (bands at 320 k-points) on 16 vCPUs, summing to 4.0 min.", "BoltzTraP2, band interpolation and Boltzmann transport (20 atoms, 4 bands, 246 irreducible k-points): 2 s on 4 vCPUs (AMD EPYC).", "Together these used 63 vCPU-minutes."]}}